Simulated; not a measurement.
{"formula": "AgInTe2", "space_group": "I-42d", "property": "phonon-limited carrier mobility", "of": {"carriers": "holes"}, "method": {"name": "An attempt at the Boltzmann equation with all phonons and electron–phonon matrix elements in PBEsol at the structure given", "program": "ABINIT 10.8.3"}, "notes": ["The remaining notes are on the crystal's structure and ground state.", "r²SCAN+rVV10 puts Cu's and Ag's filled d levels too high, so such a compound's gap is typically 0.6 to 1.1 eV too narrow, and can close.", "With spin–orbit coupling a gap in r²SCAN+rVV10 is usually too narrow, so it needn't be nearer the real one than the gap without."], "caution": "Some of these results are doubtful; see the notes after them.", "structure": {"cell": {"a": 6.481, "c": 12.74}, "sites": [["Ag", "4a", 0, 0, 0], ["In", "4b", 0, 0, 0.5], ["Te", "8d", 0.2459, 0.25, 0.125]], "relaxed_in": "r²SCAN+rVV10", "starting_structure": "a measured one from the Crystallography Open Database"}, "values": {"drift_mobility_300K_cm2_per_V_s": null}, "ground_state": {"method": "r²SCAN+rVV10", "program": "our DFT code", "energy_above_hull_meV_per_atom": 0, "magnetic_order": "none"}, "notes_on_the_results": {"notes": ["No value is given, since we calculate the scattering in PBEsol, in which this crystal's valence and conduction bands overlap or lie under 0.1 eV apart, or else meet once spin–orbit coupling is added."], "on_the_method": {"known_error": "It leaves out defects, dopants, polarons and two-phonon scattering, and our tests, in which ten mobilities came out 0.7 to 3.2 times those measured, had no run that failed a check, as this one did."}}, "run_times": {"this_property": ["ABINIT, PBEsol search for band valleys with its ground state (8 atoms): 4.0 min on 32 vCPUs (AMD EPYC)."]}}